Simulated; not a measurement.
{"formula": "Zr2NiOsBi2", "space_group": "I-42d", "property": "electric field gradients and quadrupole couplings", "method": {"name": "r²SCAN", "program": "our DFT code", "known_error": "These runs use's own PAW data, which differ from the ground state's."}, "notes": ["Spin–orbit coupling is left out, which can move the gradients at and beside Os and Bi. In our tests it moved some heavy elements' by next to nothing, and Bi's in Bi₂Se₃ by over half.", "We haven't compared a gradient at Os with measurement, so the known error doesn't cover it.", "The remaining notes are on the crystal's structure and ground state.", "Without spin–orbit coupling, the gap in r²SCAN of a compound of Pb, Bi or Po can be far wider than the real one, as it is in PbTe and Bi₂Te₃."], "caution": "Some of these results are doubtful; see the notes after them.", "values": {"sites": {"Zr": {"Vzz_1e21_V_per_m2": 5.02, "asymmetry": 0.94, "isotope": "91Zr", "quadrupole_coupling_size_MHz": 21.4, "highest_NQR_line_MHz": 5.71}, "Ni": {"Vzz_1e21_V_per_m2": -0.29, "asymmetry": 0.0, "isotope": "61Ni", "quadrupole_coupling_size_MHz": 1.13, "highest_NQR_line_MHz": 0.566}, "Os": {"Vzz_1e21_V_per_m2": 0.95, "asymmetry": 0.0, "isotope": "189Os", "quadrupole_coupling_size_MHz": 19.9, "highest_NQR_line_MHz": 9.93}, "Bi": {"Vzz_1e21_V_per_m2": 5.06, "asymmetry": 0.81, "Vzz_axis": "at 34° to its shortest bond (to Ni)", "isotope": "209Bi", "quadrupole_coupling_size_MHz": 51.6, "highest_NQR_line_MHz": 8.12}}}, "structure": {"cell": {"a": 6.358, "c": 12.689}, "sites": [["Zr", "8d", 0.2533, 0.25, 0.125], ["Ni", "4a", 0, 0, 0], ["Os", "4b", 0, 0, 0.5], ["Bi", "8d", 0.7608, 0.25, 0.125]], "relaxed_in": "r²SCAN", "starting_structure": "a calculated one from the Open Quantum Materials Database"}, "ground_state": {"method": "r²SCAN", "program": "our DFT code", "energy_above_hull_meV_per_atom": 31, "magnetic_order": "none"}, "notes_on_the_results": {"notes": ["The gradients are for atoms at rest. Vzz is the tensor's principal value of largest size. A coupling is the size of eQVzz/h, for the isotope's tabulated quadrupole moment Q (Stone, IAEA, INDC(NDS)-0833, 2021, and for Bi arXiv:2503.19488).", "By Löwdin's projections in our DFT code, Bi's p orbital along the axis of Vzz holds 1.24 electrons, and the two across it 1.21 each on average. These counts move charge from anions to cations, so they compare only between sites with like neighbours, and to about 0.03 electron. In our tests an imbalance of under 0.2 electron followed the gradient poorly.", "The gradient at Ni is less sure than the known error says. In our repeats of gradients over 0.3 × 10²¹ V/m² that passed our other checks, our DFT code's and VASP's sizes differed by over a quarter at 17 of 48 sites of Ni, against 4% of the sites of most other elements.", "Where the asymmetry is near 1, Vzz's sign and axis say little."]}, "run_times": {"this_property": ["Our DFT code, r²SCAN single point with electric field gradients (12 atoms, 147 k-points): 40 s on 4 vCPUs (Intel Xeon).", "Our DFT code, r²SCAN single point (12 atoms, 147 k-points): 54 s on 4 vCPUs (Intel Xeon).", "Together these used 6.3 vCPU-minutes."]}}